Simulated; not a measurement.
{"formula": "Cu3O2F2", "space_group": "P2_1/c", "property": "relaxed structure and formation energy", "method": {"name": "r²SCAN+U (U = 3 eV on Cu)", "program": "dft", "known_error": "On oxides, oxysalts and halides of mono- and divalent Cu in our tests, each left out of the fit of its elements' energies, it missed measured formation enthalpies by 0.02 eV per atom on average. Its competing phases and elements may have used one too. Put on one zero, their energies agreed within 0.13 meV per atom in nine of ten, but about one magnetic run in fifty ended in another state."}, "notes": ["A learned potential took the relaxation's first steps, and DFT finished it. No distortion of lower symmetry was looked for, except any that an order of spins or orbitals brings, so the crystal may be unstable against one.", "The hull is built from a list of measured and predicted phases of these elements, in the same method. Most of those were relaxed by a learned potential and then loosely by DFT, which in a few left the potential's cell as it was.", "The energies of the metals with a U, and of O₂, F₂ and Cl₂, each have a shift that is fitted to measured formation enthalpies.", "A label such as Cu1 counts that element's sites, in the structure's order.", "The formation energy is relative to Cu's fitted energy, O₂'s fitted energy and F₂'s fitted energy.", "Our list of phases has no other structure of this formula, so none was compared.", "The relaxed crystal is itself among the listed phases, one from the Materials Project.", "Its gap is called direct or indirect in the zone of the magnetic cell, which is twice as large as the crystal's primitive cell and folds its bands.", "In our tests on ten oxides and oxychlorides of divalent Cu, the gap in r²SCAN with a U missed measured ones by 0.4 eV on average, and was from 1.0 too narrow to 0.4 too wide.", "r²SCAN+U can choose the wrong magnetic order, or give one to a crystal that really has none."], "caution": "Some of these results are doubtful; see the notes after them.", "values": {"formation_energy_eV_per_atom": -1.241, "energy_above_hull_meV_per_atom": 33, "band_gap_eV": 2.0, "gap_is_direct": false, "least_direct_gap_eV": 2.03, "density_g_per_cm3": 5.41, "volume_Å3_per_atom": 11.42, "magnetic_order": "antiferromagnetic", "kind_of_order_is_decided_in_this_method": true, "net_moment_μB_per_formula_unit": 0.0, "dimensions_of_bonding": 3, "is_polar": false, "nearest_neighbours_Å": {"Cu–O": 1.89, "Cu–F": 1.97}, "neighbours": {"Cu1": "2 O at 1.89 Å and 2 F at 1.97 Å [CuO₂F₂ square, angles 85 to 95°]", "Cu2": "3 O (1 at 1.90, 1 at 1.94 and 1 at 1.95 Å) and 3 F (1 at 2.11, 1 at 2.31 and 1 at 2.51 Å) [CuO₃F₃ octahedron, uneven bonds, angles 76 to 113°]", "O": "4 Cu at 1.89 to 1.95 Å", "F": "4 Cu at 1.97 to 2.51 Å"}, "shortest_distances_of_other_pairs_Å": {"Cu–Cu": 2.78}, "lowest_mixture_of_other_formulas": [{"formula": "Cu2OF2", "space_group": "C2/c", "share_of_atoms": 0.714, "formation_energy_eV_per_atom": -1.458, "structure_is_from": "our own calculations"}, {"formula": "CuO", "space_group": "C2/c", "share_of_atoms": 0.286, "formation_energy_eV_per_atom": -0.813, "structure_is_from": "the Materials Project"}], "energy_above_that_mixture_meV_per_atom": 33}, "structure": {"cell": {"a": 5.599, "b": 6.041, "c": 5.28, "beta": 116.44}, "sites": [["Cu", "2a", 0, 0, 0], ["Cu", "4e", 0.4633, 0.1157, 0.7507], ["O", "4e", 0.3183, 0.1275, 0.0256], ["F", "4e", 0.2304, 0.621, 0.8777]], "relaxed_in": "r²SCAN+U (U = 3 eV on Cu)", "before_relaxation": {"source": "a calculated one from the Materials Project", "space_group": "P2_1/c", "cell": {"a": 5.59, "b": 6.11, "c": 5.299, "beta": 115.97}, "sites": [["Cu", "2a", 0, 0, 0], ["Cu", "4e", 0.4623, 0.1175, 0.7492], ["O", "4e", 0.3215, 0.1261, 0.0313], ["F", "4e", 0.2233, 0.6133, 0.88]]}}, "notes_on_the_results": {"notes": ["Through its 2 O and 2 F, Cu1 shares edges with 2 Cu, and corners with 8 Cu (Cu–O/F–Cu 120 to 159°). Through its 3 O and 3 F, Cu2 shares edges with 7 Cu, and corners with 4 Cu (Cu–O/F–Cu 120 to 159°).", "Occupations of the d shells' natural orbitals, out of 1 for each spin, with U = 3 eV on Cu: Cu1, majority 1.00 × 2, 0.99 × 2, 0.98 and minority 1.00, 0.99 × 2, 0.98, 0.32; Cu2, majority 1.00 × 3, 0.99, 0.98 and minority 1.00 × 2, 0.99 × 2, 0.33.", "The electrons with a U may settle in several states, and this is the lowest that a search found in this cell."]}, "run_times": {"relaxation_and_ground_state": ["The learned potential PET-MAD, first guess at the structure, which DFT may not use (14 atoms): 11 s on 4 vCPUs (AMD EPYC).", "r²SCAN+U single point, 21 runs: from 8 s (14 atoms, 60 k-points, light settings) to 36 s (14 atoms, 60 k-points, spin-polarised, light settings) on 4 vCPUs (AMD EPYC), summing to 7.3 min.", "r²SCAN+U single point, 7 runs (spin-polarised): from 10 s (28 atoms, 36 k-points, light settings) to 35 s (28 atoms, 120 k-points) on 16 vCPUs (AMD EPYC), summing to 1.9 min.", "r²SCAN+U search for the lowest filling of the orbitals, 2 runs (spin-polarised, light settings): 14 s (28 atoms, 8 k-points) and 65 s (14 atoms, 20 k-points) on 4 vCPUs (AMD EPYC).", "r²SCAN+U relaxation, 2 runs (spin-polarised, 6 steps): 14 s (14 atoms, 60 k-points) and 21 s (28 atoms, 36 k-points) on 16 vCPUs (AMD EPYC).", "r²SCAN+U single point with band energies, 3 runs (28 atoms, 120 k-points, spin-polarised): from 29 s (bands at 30 k-points) to 47 s (bands at 73 k-points) on 16 vCPUs (AMD EPYC), summing to 1.8 min.", "Together these used 1.7 vCPU-hours."]}}